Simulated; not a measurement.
{"formula": "NiTe2", "space_group": "P-3m1", "property": "the elastic constants, and the bulk, shear and Young's moduli, in a hybrid", "method": {"name": "small strains in a hybrid, starting from the crystal as relaxed in HSEsol", "program": "dft", "run_in": "HSEsol", "by_quantity": ["bulk modulus: HSEsol, Hill's mean"], "in_general": "The crystal is strained slightly along each independent direction, in the hybrid that relaxed it and its own magnetic order. Each cell's atoms are relaxed on a coarse k-mesh, and r²SCAN's change of stress on a fine one corrects for that, except in a magnetic or correlated insulator, or where a strain nearly closes r²SCAN's gap. The moduli are Hill's means at 0 K. The DFT code relaxes the crystal and each strained cell's atoms, and gives the stresses. Our own scripts combine them and fit the constants.", "caveats": ["Those differ slightly, which adds to the error of any difference between the runs, and can by itself fail a check."]}, "structure": {"cell": {"a": 3.821, "c": 5.203}, "sites": [["Ni", "1a", 0, 0, 0], ["Te", "2d", "1/3", "2/3", 0.2482]], "relaxed_in": "HSEsol", "starting_structure": "a measured one from the Crystallography Open Database"}, "values": {"bulk_modulus_in_GPa": 61, "shear_modulus_in_GPa": 33, "Young's_modulus_in_GPa": 84}, "notes_on_the_results": {"notes": ["The DFT code strained the relaxed crystal in HSEsol. Its largest moment is 0.53 μB. Its stresses are corrected for a coarse k-mesh by runs of r²SCAN. r²SCAN has next to no gap there, so a second coarse mesh checks that correction.", "Elastic constants in GPa (atoms relaxed under strains of about 2%, x along a and y in the plane of a and b): C₁₁ = 147, C₁₂ = 47.8, C₁₃ = 32.9, C₃₃ = 70.8, C₄₄ = 26.6, C₁₄ = −14.5.", "A polycrystal, by Hill's mean: bulk modulus 61.3 GPa, shear modulus 33.2 GPa, Young's modulus 84.4 GPa, Poisson's ratio 0.27.", "With 486 k-points on the coarse mesh in place of 384, the bulk and shear moduli are 60.8 and 32.0 GPa, and single strains' stiffnesses move by up to 12%.", "Held at HSEsol's lattice and not its own, and with its atoms relaxed, r²SCAN gives a bulk modulus of 67.9 GPa and a shear modulus of 32.5 GPa."], "on_the_method": {"caveats": ["The DFT code strained the relaxed crystal in HSEsol. Its largest moment is 0.53 μB. Its stresses are corrected for a coarse k-mesh by runs of r²SCAN.", "With 486 k-points on the coarse mesh in place of 384, the bulk and shear moduli are 60.8 and 32.0 GPa, and single strains' stiffnesses move by up to 12%."]}}, "run_times": {"this_calculation": ["r²SCAN relaxation in a fixed cell for the elastic constants, 10 runs (3 atoms, 5,054 k-points, spin-polarised): from 40 s (3 steps) to 10 min (5 steps) on 16 vCPUs, summing to 34 min.", "HSEsol relaxation in a fixed cell for the elastic constants, 5 runs (3 atoms, 384 k-points, spin-polarised): from 4.1 min (4 steps) to 27 min (5 steps) on 16 vCPUs, summing to 67 min.", "r²SCAN single point for the elastic constants, 18 runs (3 atoms, spin-polarised): from 6 s (384 k-points) to 11 s (486 k-points) on 4 vCPUs, summing to 2.8 min.", "r²SCAN single point for the elastic constants, 10 runs (3 atoms, 5,054 k-points, spin-polarised): 19 s to 3.4 min each on 16 vCPUs, summing to 11 min.", "HSEsol single point for the elastic constants, 4 runs (3 atoms, 486 k-points, spin-polarised): 5.2 to 21 min each on 16 vCPUs, summing to 40 min.", "Together these used 41 vCPU-hours."]}}